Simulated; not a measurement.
{"formula": "Ni2PdF8", "space_group": "C2/m", "property": "electric field gradients and quadrupole couplings", "method": {"name": "r²SCAN+U (U = 2.4 eV on Ni)", "program": "our DFT code", "known_error": "In our tests on 74 crystals, none a known magnet or with a U, 83 quadrupole couplings lay typically 10% from the measured ones, but small ones can be far off, and in four salts with nearly degenerate d orbitals Fe's Mössbauer splittings were mostly 1.6 to 3 times too large."}, "notes": ["The gradients are for atoms at rest. Vzz is the tensor's principal value of largest size. A coupling is the size of eQVzz/h, for the isotope's tabulated quadrupole moment Q (Stone, IAEA, INDC(NDS)-0833, 2021). A site's number counts its element's sites in the structure's order.", "The gradient at Ni is less sure than the known error says. In our repeats of gradients over 0.3 × 10²¹ V/m² that passed our other checks, our DFT code's and VASP's sizes differed by over a quarter at 17 of 48 sites of Ni and 12 of 44 of Ir, against 4% of all others.", "The gradients are those of the magnetic state, whose order, uneven filling of the orbitals or slight distortion can give a site a gradient or an asymmetry that the structure's symmetry forbids. Where it makes a site's atoms differ, the largest is given. An NQR line leaves out the hyperfine field of that order, which would split it.", "The remaining notes are on the crystal's structure and ground state.", "In our tests on five chlorides and bromides, the gap in r²SCAN with a U was up to 1.5 eV too narrow. We have tested no fluoride, whose gap may be several eV too narrow.", "r²SCAN+U can choose the wrong magnetic order, or give one to a crystal that really has none."], "caution": "Some of these results are doubtful; see the notes after them.", "structure": {"cell": {"a": 9.162, "b": 6.687, "c": 4.16, "beta": 91.95}, "sites": [["Ni", "4i", 0.3825, 0, 0.2304], ["Pd", "2a", 0, 0, 0], ["F", "4i", 0.1711, 0, 0.2784], ["F", "4i", 0.402, 0, 0.7376], ["F", "8j", 0.1042, 0.2025, 0.7701]], "relaxed_in": "r²SCAN+U (U = 2.4 eV on Ni)", "starting_structure": "a calculated one from the Alexandria database"}, "values": {"sites": {"Ni": {"Vzz_1e21_V_per_m2": 3.38, "asymmetry": 0.84, "Vzz_axis": "along c (towards a neighbouring F)", "isotope": "61Ni", "quadrupole_coupling_size_MHz": 13.3, "highest_NQR_line_MHz": 7.37}, "Pd": {"Vzz_1e21_V_per_m2": null}, "F1": {"Vzz_1e21_V_per_m2": 23.1, "asymmetry": 0.23}, "F2": {"Vzz_1e21_V_per_m2": -10.2, "asymmetry": 0.66}, "F3": {"Vzz_1e21_V_per_m2": 23.4, "asymmetry": 0.19}}}, "ground_state": {"method": "r²SCAN+U", "program": "our DFT code", "energy_above_hull_meV_per_atom": 69, "magnetic_order": "antiferromagnetic"}, "notes_on_the_results": {"notes": ["In 10²¹ V/m², Vzz comes out as −4.13 (asymmetry 0.11) at Pd. That isn't given as a value, since it's what is left of large parts that cancel, on which our codes have disagreed.", "By Löwdin's projections, Ni's d orbitals hold 8.16 electrons, and dxy + dx²−y² − (dxz + dyz)/2 − dz² is +0.01, with z along the axis of Vzz. These counts move charge from anions to cations, so they compare only between sites with like neighbours, and to about 0.03 electron. A positive imbalance makes Vzz more positive, but uneven p orbitals, which aren't counted, often outweigh it.", "Where the asymmetry is near 1, Vzz's sign and axis say little."]}, "run_times": {"this_property": ["Our DFT code, r²SCAN+U single point with electric field gradients (22 atoms, 144 k-points, spin-polarised): 28 s on 16 vCPUs (AMD EPYC).", "Our DFT code, r²SCAN+U single point (22 atoms, 144 k-points, spin-polarised): 27 s on 16 vCPUs (AMD EPYC).", "Together these used 15 vCPU-minutes."]}}